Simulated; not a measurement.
{"formula": "Ba8Pt2Ag3", "space_group": "C2/m", "property": "magnetic ground state among collinear orders", "method": {"name": "r²SCAN", "program": "dft", "known_error": "On metals with no moment on V to Ni or in an f shell in our tests, it told rightly whether a magnet has a net moment or is an antiferromagnet in 4 of 7, gave moments to 7 of 18 that have no magnetic order, and made weak magnets' moments several times too large. Its competing phases and elements may have used any of our builds. Put on one zero, their energies agreed within 0.13 meV per atom in nine of ten, but about one magnetic run in fifty ended in another state."}, "notes": ["The values with spin–orbit coupling rest on a further run, with no atom moved and the spins started along c. All the others leave it out.", "The polarisation is averaged over about 0.1 eV."], "caution": "Some of these results are doubtful; see the notes after them.", "structure": {"cell": {"a": 16.463, "b": 9.378, "c": 8.043, "beta": 109}, "sites": [["Ba", "4i", 0.1299, 0, 0.7402], ["Ba", "4i", 0.3677, 0, 0.2715], ["Ba", "8j", 0.1372, 0.2436, 0.2715], ["Pt", "4i", 0.2518, 0, 0.5071], ["Ag", "2a", 0, 0, 0], ["Ag", "4h", 0, 0.2492, 0.5]], "relaxed_in": "r²SCAN", "starting_structure": "a calculated one from the Alexandria database"}, "values": {"magnetic_order": "ferromagnetic", "kind_of_order_is_decided_in_this_method": false, "net_moment_μB_per_formula_unit": 0.73, "magnetisation_T": 0.014, "spin_polarisation_at_fermi_level_percent": 24, "with_spin_orbit": {"net_spin_moment_μB_per_formula_unit": 0.7}, "without_it_on_the_same_k_points": {"net_spin_moment_μB_per_formula_unit": 0.62}, "list_of_orders": [{"order": "parallel spins", "energy_meV_per_magnetic_atom": 0}, {"order": "no moments", "energy_meV_per_magnetic_atom": 19.1}]}, "ground_state": {"method": "r²SCAN", "program": "dft", "energy_above_hull_meV_per_atom": 64}, "notes_on_the_results": {"notes": ["By their coarse meshes of k-points, the list's energies can be several meV off.", "The magnetic order is undecided, since no order with opposed spins was tried. The values are for parallel spins. The moment lies between the atoms. DFT often gives a metal weak moments that the real one lacks, so this one's may not be real.", "This is the lowest state found from two collinear starts. The list's distances and energies, per Pt, are from rougher runs with fewer k-points, on the structure relaxed from parallel spins. With the two compared states relaxed and with the full k-points, the best other state lies 16.6 meV per Pt higher. Most of the moment lies outside the spheres of the atoms that count as magnetic, so these energies aren't couplings between those atoms' spins."]}}